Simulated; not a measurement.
{"fragment": "Si", "formula": "Si", "covered_by": "Si*, 20 in the cell, or 12.6 a nm²", "face": "Ru(0001)", "about": "Part of a network of reactions for the thermal atomic layer deposition of Ru on itself. The slab was cut from the crystal at rev-vdW-DF2's lattice (a = 2.711, c = 4.276 Å), and is 6.4 Å thick, with its lowest 50% of atoms held. In rev-vdW-DF2's tests of this slab with Cl, CO and an adatom, a finer k-mesh than the energies' moved an energy of adsorption by up to 0.01 eV (0.5%), a wider cell (where the site was the same) by 0.01 eV (0.6%), and more held layers by 0.07 eV (3.3%), where the percentages are of those energies' mean size.", "method": "Plane-wave PAW DFT in our DFT code. rev-vdW-DF2 made the structures and vibrations, from starts that learned potentials proposed, and r²SCAN+rVV10, optB88-vdW and RPBE are single points on those structures. optB88-vdW is close kin to rev-vdW-DF2, so their agreement shows little. RPBE has no dispersion, so it binds large fragments too weakly, to the slab and to each other. A star marks what is adsorbed. Energies are electronic, with no zero-point energy unless they say so. PET-MAD ran with D3 dispersion. The slab is Ru100, with its lowest 50 atoms held, in a cell of 1.59 nm² by 22.5 Å, with a dipole correction. Its k-mesh is 2×2 shifted for structures and 3×3 shifted for energies, which are extrapolated from a Gaussian smearing of 0.2 eV. Each energy had a search for lower electronic states. rev-vdW-DF2's also tested for a magnet, and the other methods have spin only where it found one. In a bond or a structure the slab's atoms are marked (s) and the layer's (l), and z is from the slab's highest atom under the layer alone. Atoms count as bonded within 1.22 times the sum of their covalent radii plus 0.1 Å, and hollows of different stacking aren't told apart. Wavenumbers are with the slab held still, so by the reduced mass the stretch of a bond to one of its atoms is too low, by up to about half where that atom is much the lighter. The layer is held still too, so the stretch of a heavy atom's bond to one of its light atoms can be several times too low. The layer serves as the surface. Its atoms stay near their places in the lowest arrangement found in which all touch the slab, and none of the slab's moves by over about 1.8 Å. Each energy is taken against that layer alone. Whatever the equation names is added to the whole layer. Whether such a layer would form, or last at a process's temperature, isn't tested here.", "the_layer_alone_in_rev-vdW-DF2": {"copies_by_their_bonds": {"Si to 3 Ru": 17, "Si to 2 Ru": 3}, "contacts_of_bonding_length_between_copies": {"Si–Si": 27}}, "known_errors": ["Against 9 binding energies of H, O and small molecules on Ru, Rh and Ir, derived from measurements, the mean absolute error was 0.33 eV (29% of the mean size) in rev-vdW-DF2, 0.49 (43%) in r²SCAN+rVV10, 0.33 (29%) in optB88-vdW and 0.29 (25%) in RPBE. In rev-vdW-DF2, all of them were too strong. RPBE's error is mostly that of NH₃ and two alkanes, which it binds too weakly or not at all. In rev-vdW-DF2, 7 differences between them of over 0.2 eV (0.61 on average) were 25% off, and 100% had the right sign. So rev-vdW-DF2 missed our pass mark (0.2 eV and 25%, with differences under 50% off and 85% right in sign). Trends between faces are barely tested. No measured case had a halogen, a precursor or a large ligand, or was on Mo or a compound.", "No measured case had B, Si, P, a bare cluster or a C–C scission, and the error in an energy of formation grows with each atom.", "That check is of clean faces. Among spectators only two values were checked, water's binding among O on Ru and CO's barrier to burning among O on Rh (with 0.44 of a layer, against the measured 0.5), and the mean absolute error was 0.18 eV (20% of the mean size) in rev-vdW-DF2, 0.33 (37%) in r²SCAN+rVV10, 0.18 (21%) in optB88-vdW and 0.27 (30%) in RPBE. These are too few for a pass.", "A lower arrangement may exist. A fragment that is no step's reactant has seldom had such a start.", "Of 161 random states and tops on covered faces, a search twice as long from another seed found one lower by over 0.1 eV for 29 (18%), by 1.12 eV at most, and only a higher one for 25. It found one for 1 of the 2 that had none.", "In 14 random cases with no spin in the narrower cells, VASP's r²SCAN+rVV10 gave the saddles' heights over their two ends within 0.008 eV of this program's on average (1.0% of their mean size), and 0.04 eV at worst."], "search": "The learned potential PET-MAD relaxed 32 starts. Another learned potential relaxed the lowest again, with more starts. DFT relaxed 4 of the proposed structures.", "reaction": "SiH4(g) → Si* + 2 H2(g)", "its_energy_eV": {"covered": {"rev-vdW-DF2": -0.83, "r²SCAN+rVV10": -0.97, "optB88-vdW": -0.67, "RPBE": -0.58, "range": "0.39 eV, 51% of their mean size (0.30 eV without RPBE)", "signs": "agree"}, "clean": {"rev-vdW-DF2": -1.25, "r²SCAN+rVV10": -1.3, "optB88-vdW": -1.13, "RPBE": -0.85}}, "rise_from_the_clean_face_eV": {"rev-vdW-DF2": 0.42, "r²SCAN+rVV10": 0.33, "optB88-vdW": 0.46, "RPBE": 0.27, "range": "0.19 eV, 51% of their mean size (0.13 eV without RPBE)", "signs": "agree"}, "in_rev-vdW-DF2": {"bonded": "Si to 1 Ru and 3 Si", "bonded_on_the_clean_face": "Si to 3 Ru", "bonds_to_the_slab_Å": {"Si1–Si(l)": [2.35, 2.36, 2.37], "Si1–Ru(s)": [2.78]}, "bader_charge_e": 0.17, "work_function_eV": {"the_layer_alone": 4.98, "with_it": 4.91}, "wavenumbers_cm-1": "234 292 305", "structure_Å": "Si1 0.00 0.00 2.61; Ru(s) -0.01 -0.02 -0.16; Si(l) -0.06 -2.05 1.43; Si(l) -1.71 1.08 1.40; Si(l) 1.69 1.06 1.36"}, "notes": ["Some of the clean face's values are from a cell of another width."], "run_times": ["a search for a fragment's layers with the learned potential PET-MAD (137 atoms): 3,958 s on 16 vCPUs (AMD EPYC).", "anneals by molecular dynamics, and relaxations with a learned potential, and not DFT (120 atoms): 50 s on one shared H100.", "relaxations with a learned potential, and not DFT, 2 runs (120 to 121 atoms): 1 to 14 s each on one shared H100.", "rev-vdW-DF2 relaxation of a slab in our DFT code, 8 runs (120 to 121 atoms): 107 to 324 s each on 16 vCPUs (AMD EPYC, Intel Xeon).", "rev-vdW-DF2 single point on a slab in our DFT code, with a search for lower electronic states, 3 runs (120 to 121 atoms): 70 to 1,094 s each on 16 vCPUs (AMD EPYC, Intel Xeon).", "a search for a fragment's poses with the learned potential PET-MAD (121 atoms): 124 s on 16 vCPUs (AMD EPYC).", "r²SCAN+rVV10 single point on a slab in our DFT code, with a search for lower electronic states, 2 runs (120 to 121 atoms): 355 to 368 s each on 16 vCPUs (AMD EPYC).", "optB88-vdW single point on a slab in our DFT code, with a search for lower electronic states, 2 runs (120 to 121 atoms): 83 to 106 s each on 16 vCPUs (AMD EPYC).", "RPBE single point on a slab in our DFT code, with a search for lower electronic states, 2 runs (120 to 121 atoms): 70 to 157 s each on 16 vCPUs (AMD EPYC, Intel Xeon).", "rev-vdW-DF2 force constants of an adsorbate by finite differences in our DFT code (121 atoms): 253 s on 16 vCPUs (AMD EPYC)."]}